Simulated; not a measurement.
{"material": "amorphous Y₀.₉Er₀.₁O₁.₅ on 4H-SiC", "family": "amorphous insulators on GaN and silicon carbide", "design": {"channel": "4H-SiC", "host": "Y", "guest": "Er", "share": 0.1, "nitrogen": 0}, "what": "one periodic stack of amorphous Y₀.₉Er₀.₁O₁.₅ and 4H-SiC(0001), with two interfaces", "formula": "Er4Y34C120H24O69Si120", "method": "Quenched from the melt with the learned potential PET-MAD, and partly relaxed in r²SCAN (our DFT code) with the channel's inner planes held. The barriers use this stack's line-up, HSE06 edges for the channel, and dielectric-dependent PBE0 edges for the vibrating glass. The channel is two mirrored halves, whose backs are capped with hydrogen and face each other across a gap.", "check_against_measurements": {"summary": "Barriers for holes were compared with 18 photoemission values from three groups, mostly of simple oxides on GaN. A change of insulator within one group's values was 0.63 eV off, against 1.03 eV for predicting no change, but among the metal oxides alone it was hardly better than predicting no change. Barriers for electrons failed the same check (1.6 eV off, no better than no change), and oxynitrides, the interface's own dipole and the other properties are unchecked.", "properties": {"barrier for holes": {"bar": "missed, with an error in a change of 0.63 eV, where 0.5 was allowed and predicting no change gives 1.03", "least_change_taken_as_resolved": "0.65 eV"}}, "failed": {"barrier for electrons": "an error in a change of 1.63 eV, against a bar of 0.50 and 1.60 for predicting no change"}}, "known_limit": "Against 12 measured cases on GaN and SiC, ten of this method's conduction edges were within about 0.8 eV, as often high as low. MgO's was about 3 eV too low, and that of an oxide of Al and Ti 1.5 eV too high. So a change in the barrier for electrons between insulators was no better than predicting none. Where our DFT code holds a lanthanide's 4f shell in the core, it uses pslibrary's PAW files with an added f projector. That projector was set by agreement with VASP, so a repeat in VASP isn't wholly independent.", "caveats": ["The learned potential treated Er as Y. DFT has Er with its 4f shell in the core, so the edges leave out any 4f levels.", "By our own rule, a cell is partly crystallised if its cations' strongest Bragg peak is over half a perfect crystal's. Glassy ones have 0.15 to 0.4 of it, and some lie between.", "The hybrid's gaps of these glasses can miss those of real films by about 2 eV either way. Silica's is 9.9 eV against a measured 8.9 (Afanas'ev and Stesmans, 2000), and MgO's barriers on GaN are 2.3 eV for holes and 0.1 for electrons, against a measured 1.2 and 2.8 (Supardan and colleagues, 2019)."], "quench_ps": 13.8, "partly_crystallised": false, "strongest_bragg_peak_of_the_cations": 0.264, "barriers_ev": {"electrons": -0.667, "holes": 3.136}, "r2scan_gap_at_one_k_point_ev": 1.466, "largest_force_left_ev_angstrom": 0.058, "structure_from_learned_potential": {"lattice_angstrom": [[9.228, 5.328, 0.0], [-9.228, 5.328, 0.0], [0.0, 0.0, 47.523]], "sites_fractional": [["Si", 0.9959, 0.4968, 0.5786], ["Si", 0.168, 0.8359, 0.5767], ["Si", 0.0007, 0.0003, 0.5765], ["Si", 0.17, 0.3368, 0.5774], ["Si", 0.3353, 0.6726, 0.578], ["Si", 0.3316, 0.1657, 0.576], ["Si", 0.5018, 0.5086, 0.5773], ["Si", 0.6674, 0.8375, 0.576], ["Si", 0.5022, 0.008, 0.5763], ["Si", 0.6649, 0.3359, 0.5761], ["Si", 0.8339, 0.6692, 0.5782], ["Si", 0.8376, 0.1691, 0.578], ["C", 0.1646, 0.6658, 0.5648], ["C", 0.3333, 0.0012, 0.5628], ["C", 0.1663, 0.1679, 0.5634], ["C", 0.3346, 0.5056, 0.564], ["C", 0.5004, 0.8376, 0.5635], ["C", 0.498, 0.3366, 0.5637], ["C", 0.669, 0.6709, 0.5635], ["C", 0.8352, 0.0028, 0.5636], ["C", 0.6712, 0.1715, 0.5635], ["C", 0.8335, 0.5022, 0.5642], ["C", 0.0007, 0.8341, 0.5635], ["C", 0.0018, 0.3354, 0.5641], ["Si", 0.166, 0.6659, 0.5244], ["Si", 0.3331, 0.0, 0.5235], ["Si", 0.1664, 0.1668, 0.5238], ["Si", 0.3335, 0.5012, 0.5242], ["Si", 0.4997, 0.8337, 0.5239], ["Si", 0.4995, 0.334, 0.5239], ["Si", 0.6671, 0.6672, 0.5239], ["Si", 0.8337, 0.0007, 0.5239], ["Si", 0.6679, 0.1675, 0.5239], ["Si", 0.8337, 0.5006, 0.5242], ["Si", 0.9999, 0.8332, 0.5239], ["Si", 0.0001, 0.3338, 0.5243], ["C", 0.1667, 0.5, 0.5105], ["C", 0.3333, 0.8333, 0.5105], ["C", 0.1667, 1.0, 0.5105], ["C", 0.3333, 0.3333, 0.5105], ["C", 0.5, 0.6667, 0.5105], ["C", 0.5, 0.1667, 0.5105], ["C", 0.6667, 0.5, 0.5105], ["C", 0.8333, 0.8333, 0.5105], ["C", 0.6667, 1.0, 0.5105], ["C", 0.8333, 0.3333, 0.5105], ["C", 0.0, 0.6667, 0.5105], ["C", 0.0, 0.1667, 0.5105], ["Si", 0.1667, 0.5, 0.4707], ["Si", 0.3333, 0.8333, 0.4707], ["Si", 0.1667, 1.0, 0.4707], ["Si", 0.3333, 0.3333, 0.4707], ["Si", 0.5, 0.6667, 0.4707], ["Si", 0.5, 0.1667, 0.4707], ["Si", 0.6667, 0.5, 0.4707], ["Si", 0.8333, 0.8333, 0.4707], ["Si", 0.6667, 1.0, 0.4707], ["Si", 0.8333, 0.3333, 0.4707], ["Si", 0.0, 0.6667, 0.4707], ["Si", 0.0, 0.1667, 0.4707], ["C", 0.1667, 0.6667, 0.4574], ["C", 0.3333, 0.0, 0.4574], ["C", 0.1667, 0.1667, 0.4574], ["C", 0.3333, 0.5, 0.4574], ["C", 0.5, 0.8333, 0.4574], ["C", 0.5, 0.3333, 0.4574], ["C", 0.6667, 0.6667, 0.4574], ["C", 0.8333, 0.0, 0.4574], ["C", 0.6667, 0.1667, 0.4574], ["C", 0.8333, 0.5, 0.4574], ["C", 0.0, 0.8333, 0.4574], ["C", 0.0, 0.3333, 0.4574], ["Si", 0.1667, 0.6667, 0.4177], ["Si", 0.3333, 0.0, 0.4177], ["Si", 0.1667, 0.1667, 0.4177], ["Si", 0.3333, 0.5, 0.4177], ["Si", 0.5, 0.8333, 0.4177], ["Si", 0.5, 0.3333, 0.4177], ["Si", 0.6667, 0.6667, 0.4177], ["Si", 0.8333, 0.0, 0.4177], ["Si", 0.6667, 0.1667, 0.4177], ["Si", 0.8333, 0.5, 0.4177], ["Si", 0.0, 0.8333, 0.4177], ["Si", 0.0, 0.3333, 0.4177], ["C", 1.0, 0.5, 0.4046], ["C", 0.1667, 0.8333, 0.4046], ["C", 0.0, 0.0, 0.4046], ["C", 0.1667, 0.3333, 0.4046], ["C", 0.3333, 0.6667, 0.4046], ["C", 0.3333, 0.1667, 0.4046], ["C", 0.5, 0.5, 0.4046], ["C", 0.6667, 0.8333, 0.4046], ["C", 0.5, 1.0, 0.4046], ["C", 0.6667, 0.3333, 0.4046], ["C", 0.8333, 0.6667, 0.4046], ["C", 0.8333, 0.1667, 0.4046], ["Si", 1.0, 0.5, 0.3647], ["Si", 0.1667, 0.8333, 0.3647], ["Si", 0.0, 0.0, 0.3647], ["Si", 0.1667, 0.3333, 0.3647], ["Si", 0.3333, 0.6667, 0.3647], ["Si", 0.3333, 0.1667, 0.3647], ["Si", 0.5, 0.5, 0.3647], ["Si", 0.6667, 0.8333, 0.3647], ["Si", 0.5, 1.0, 0.3647], ["Si", 0.6667, 0.3333, 0.3647], ["Si", 0.8333, 0.6667, 0.3647], ["Si", 0.8333, 0.1667, 0.3647], ["C", 0.1667, 0.6667, 0.3514], ["C", 0.3333, 0.0, 0.3514], ["C", 0.1667, 0.1667, 0.3514], ["C", 0.3333, 0.5, 0.3514], ["C", 0.5, 0.8333, 0.3514], ["C", 0.5, 0.3333, 0.3514], ["C", 0.6667, 0.6667, 0.3514], ["C", 0.8333, 0.0, 0.3514], ["C", 0.6667, 0.1667, 0.3514], ["C", 0.8333, 0.5, 0.3514], ["C", 0.0, 0.8333, 0.3514], ["C", 0.0, 0.3333, 0.3514], ["H", 0.1667, 0.6667, 0.3289], ["H", 0.3333, 0.0, 0.3289], ["H", 0.1667, 0.1667, 0.3289], ["H", 0.3333, 0.5, 0.3289], ["H", 0.5, 0.8333, 0.3289], ["H", 0.5, 0.3333, 0.3289], ["H", 0.6667, 0.6667, 0.3289], ["H", 0.8333, 0.0, 0.3289], ["H", 0.6667, 0.1667, 0.3289], ["H", 0.8333, 0.5, 0.3289], ["H", 0.0, 0.8333, 0.3289], ["H", 0.0, 0.3333, 0.3289], ["Si", 0.9982, 0.4995, 0.9995], ["Si", 0.166, 0.8356, 0.9992], ["Si", 0.9966, 0.9968, 0.999], ["Si", 0.1679, 0.3328, 1.0], ["Si", 0.3335, 0.6615, 0.0007], ["Si", 0.3305, 0.1653, 0.9982], ["Si", 0.5087, 0.5027, 0.9998], ["Si", 0.6649, 0.8428, 0.0006], ["Si", 0.493, 0.9963, 0.0008], ["Si", 0.6642, 0.3241, 0.999], ["Si", 0.8341, 0.6676, 0.0002], ["Si", 0.8393, 0.17, 0.0003], ["C", 0.1661, 0.6663, 0.0123], ["C", 0.3307, 0.0008, 0.0136], ["C", 0.1638, 0.1646, 0.0125], ["C", 0.3368, 0.497, 0.0133], ["C", 0.4956, 0.8315, 0.014], ["C", 0.5009, 0.3314, 0.0121], ["C", 0.6698, 0.6735, 0.0128], ["C", 0.835, 0.0027, 0.0136], ["C", 0.6665, 0.1617, 0.013], ["C", 0.83, 0.4972, 0.0124], ["C", 0.9994, 0.8325, 0.0132], ["C", 0.003, 0.3367, 0.0134], ["Si", 0.1664, 0.6667, 0.0525], ["Si", 0.3326, 0.0003, 0.0529], ["Si", 0.1661, 0.1661, 0.0524], ["Si", 0.334, 0.4991, 0.0529], ["Si", 0.4992, 0.833, 0.0533], ["Si", 0.4999, 0.3326, 0.0523], ["Si", 0.6673, 0.6681, 0.0528], ["Si", 0.834, 0.0006, 0.053], ["Si", 0.6665, 0.1658, 0.0528], ["Si", 0.8326, 0.4994, 0.0526], ["Si", 0.0001, 0.8334, 0.0528], ["Si", 0.0007, 0.334, 0.053], ["C", 0.1667, 0.5, 0.0661], ["C", 0.3333, 0.8333, 0.0661], ["C", 0.1667, 1.0, 0.0661], ["C", 0.3333, 0.3333, 0.0661], ["C", 0.5, 0.6667, 0.0661], ["C", 0.5, 0.1667, 0.0661], ["C", 0.6667, 0.5, 0.0661], ["C", 0.8333, 0.8333, 0.0661], ["C", 0.6667, 1.0, 0.0661], ["C", 0.8333, 0.3333, 0.0661], ["C", 0.0, 0.6667, 0.0661], ["C", 0.0, 0.1667, 0.0661], ["Si", 0.1667, 0.5, 0.106], ["Si", 0.3333, 0.8333, 0.106], ["Si", 0.1667, 1.0, 0.106], ["Si", 0.3333, 0.3333, 0.106], ["Si", 0.5, 0.6667, 0.106], ["Si", 0.5, 0.1667, 0.106], ["Si", 0.6667, 0.5, 0.106], ["Si", 0.8333, 0.8333, 0.106], ["Si", 0.6667, 1.0, 0.106], ["Si", 0.8333, 0.3333, 0.106], ["Si", 0.0, 0.6667, 0.106], ["Si", 0.0, 0.1667, 0.106], ["C", 0.1667, 0.6667, 0.1192], ["C", 0.3333, 0.0, 0.1192], ["C", 0.1667, 0.1667, 0.1192], ["C", 0.3333, 0.5, 0.1192], ["C", 0.5, 0.8333, 0.1192], ["C", 0.5, 0.3333, 0.1192], ["C", 0.6667, 0.6667, 0.1192], ["C", 0.8333, 0.0, 0.1192], ["C", 0.6667, 0.1667, 0.1192], ["C", 0.8333, 0.5, 0.1192], ["C", 0.0, 0.8333, 0.1192], ["C", 0.0, 0.3333, 0.1192], ["Si", 0.1667, 0.6667, 0.159], ["Si", 0.3333, 0.0, 0.159], ["Si", 0.1667, 0.1667, 0.159], ["Si", 0.3333, 0.5, 0.159], ["Si", 0.5, 0.8333, 0.159], ["Si", 0.5, 0.3333, 0.159], ["Si", 0.6667, 0.6667, 0.159], ["Si", 0.8333, 0.0, 0.159], ["Si", 0.6667, 0.1667, 0.159], ["Si", 0.8333, 0.5, 0.159], ["Si", 0.0, 0.8333, 0.159], ["Si", 0.0, 0.3333, 0.159], ["C", 1.0, 0.5, 0.1721], ["C", 0.1667, 0.8333, 0.1721], ["C", 0.0, 0.0, 0.1721], ["C", 0.1667, 0.3333, 0.1721], ["C", 0.3333, 0.6667, 0.1721], ["C", 0.3333, 0.1667, 0.1721], ["C", 0.5, 0.5, 0.1721], ["C", 0.6667, 0.8333, 0.1721], ["C", 0.5, 1.0, 0.1721], ["C", 0.6667, 0.3333, 0.1721], ["C", 0.8333, 0.6667, 0.1721], ["C", 0.8333, 0.1667, 0.1721], ["Si", 1.0, 0.5, 0.2119], ["Si", 0.1667, 0.8333, 0.2119], ["Si", 0.0, 0.0, 0.2119], ["Si", 0.1667, 0.3333, 0.2119], ["Si", 0.3333, 0.6667, 0.2119], ["Si", 0.3333, 0.1667, 0.2119], ["Si", 0.5, 0.5, 0.2119], ["Si", 0.6667, 0.8333, 0.2119], ["Si", 0.5, 1.0, 0.2119], ["Si", 0.6667, 0.3333, 0.2119], ["Si", 0.8333, 0.6667, 0.2119], ["Si", 0.8333, 0.1667, 0.2119], ["C", 0.1667, 0.6667, 0.2252], ["C", 0.3333, 0.0, 0.2252], ["C", 0.1667, 0.1667, 0.2252], ["C", 0.3333, 0.5, 0.2252], ["C", 0.5, 0.8333, 0.2252], ["C", 0.5, 0.3333, 0.2252], ["C", 0.6667, 0.6667, 0.2252], ["C", 0.8333, 0.0, 0.2252], ["C", 0.6667, 0.1667, 0.2252], ["C", 0.8333, 0.5, 0.2252], ["C", 0.0, 0.8333, 0.2252], ["C", 0.0, 0.3333, 0.2252], ["H", 0.1667, 0.6667, 0.2477], ["H", 0.3333, 0.0, 0.2477], ["H", 0.1667, 0.1667, 0.2477], ["H", 0.3333, 0.5, 0.2477], ["H", 0.5, 0.8333, 0.2477], ["H", 0.5, 0.3333, 0.2477], ["H", 0.6667, 0.6667, 0.2477], ["H", 0.8333, 0.0, 0.2477], ["H", 0.6667, 0.1667, 0.2477], ["H", 0.8333, 0.5, 0.2477], ["H", 0.0, 0.8333, 0.2477], ["H", 0.0, 0.3333, 0.2477], ["Y", 0.8134, 0.8558, 0.769], ["Y", 0.0519, 0.4366, 0.7116], ["O", 0.0745, 0.6759, 0.7922], ["O", 0.1719, 0.84, 0.6114], ["O", 0.8495, 0.1964, 0.9076], ["Y", 0.0765, 0.8695, 0.8153], ["O", 0.9303, 0.9083, 0.909], ["O", 0.1677, 0.8437, 0.9649], ["O", 0.7385, 0.99, 0.7923], ["Y", 0.4808, 0.3437, 0.6347], ["O", 0.0489, 0.0468, 0.8415], ["O", 0.2701, 0.5998, 0.9094], ["O", 0.0732, 0.7917, 0.6662], ["Y", 0.8883, 0.5376, 0.7647], ["Y", 0.7326, 0.5278, 0.7032], ["O", 0.8335, 0.6767, 0.6124], ["O", 0.3061, 0.1045, 0.8128], ["O", 0.6477, 0.7954, 0.8501], ["O", 0.0747, 0.9901, 0.7727], ["O", 0.4919, 0.5024, 0.7107], ["O", 0.6703, 0.4427, 0.7936], ["O", 0.327, 0.1566, 0.6106], ["O", 0.6554, 0.3369, 0.6106], ["Y", 0.4032, 0.6491, 0.692], ["O", 0.4749, 0.3821, 0.844], ["O", 0.856, 0.1827, 0.9658], ["O", 0.9849, 0.4915, 0.9647], ["O", 0.9846, 0.4858, 0.6138], ["Y", 0.5453, 0.1489, 0.6983], ["Y", 0.8871, 0.8804, 0.8654], ["Y", 0.3119, 0.0655, 0.7653], ["Y", 0.6661, 0.083, 0.9387], ["O", 0.4795, 0.9863, 0.9664], ["Y", 0.1596, 0.0189, 0.9333], ["O", 0.6335, 0.3559, 0.6702], ["Y", 0.5776, 0.9349, 0.8224], ["O", 0.6405, 0.8079, 0.6727], ["O", 0.5069, 0.5193, 0.6115], ["Er", 0.8109, 0.8256, 0.639], ["O", 0.3301, 0.2693, 0.7575], ["Er", 0.1614, 0.5556, 0.816], ["O", 0.1703, 0.3566, 0.8026], ["Er", 0.1864, 0.7996, 0.7041], ["O", 0.5183, 0.0735, 0.7859], ["O", 0.3399, 0.6923, 0.6127], ["Y", 0.7264, 0.1322, 0.7602], ["O", 0.9814, 0.9783, 0.9647], ["Y", 0.3611, 0.4847, 0.939], ["O", 0.3436, 0.8078, 0.6713], ["Y", 0.6399, 0.612, 0.8218], ["Y", 0.5467, 0.238, 0.8176], ["O", 0.9138, 0.2784, 0.6782], ["O", 0.9345, 0.3507, 0.7575], ["O", 0.1994, 0.4972, 0.6703], ["O", 0.8704, 0.0473, 0.7405], ["Y", 0.3205, 0.8054, 0.9385], ["Y", 0.3176, 0.272, 0.7083], ["Y", 0.0184, 0.3529, 0.935], ["Y", 0.4694, 0.7235, 0.883], ["O", 0.5081, 0.0251, 0.6101], ["O", 0.1431, 0.2958, 0.7205], ["Er", 0.5426, 0.4834, 0.7578], ["Y", 0.5224, 0.885, 0.6386], ["O", 0.9996, 0.7618, 0.8565], ["O", 0.5625, 0.6548, 0.7854], ["O", 0.1774, 0.3363, 0.6112], ["O", 0.8492, 0.7758, 0.8093], ["O", 0.3343, 0.7303, 0.8441], ["O", 0.3173, 0.1589, 0.9644], ["Y", 0.1558, 0.662, 0.6387], ["O", 0.2902, 0.2798, 0.9099], ["O", 0.8478, 0.1739, 0.6126], ["O", 0.6688, 0.3037, 0.9646], ["O", 0.6615, 0.3371, 0.9017], ["O", 0.6233, 0.0388, 0.722], ["O", 0.957, 0.4969, 0.9074], ["Y", 0.7929, 0.0345, 0.6931], ["O", 0.253, 0.6505, 0.7218], ["Y", 0.0873, 0.2675, 0.6508], ["O", 0.5343, 0.8931, 0.9122], ["Y", 0.4939, 0.3776, 0.8902], ["O", 0.6315, 0.3408, 0.7304], ["O", 0.6652, 0.8729, 0.9665], ["Y", 0.7993, 0.4833, 0.9385], ["O", 0.7687, 0.6498, 0.7454], ["O", 0.5326, 0.5176, 0.9656], ["O", 0.6498, 0.1472, 0.8432], ["O", 0.6404, 0.0828, 0.6649], ["Y", 0.1589, 0.9985, 0.6408], ["Y", 0.8213, 0.3141, 0.8747], ["O", 0.9617, 0.0245, 0.6654], ["Y", 0.7757, 0.2833, 0.6404], ["O", 0.6681, 0.8457, 0.6106], ["Y", 0.1138, 0.6747, 0.8804], ["O", 0.9996, 0.9924, 0.6113], ["O", 0.0154, 0.4724, 0.8496], ["O", 0.9577, 0.5855, 0.7177], ["O", 0.3358, 0.6487, 0.9665], ["O", 0.8333, 0.666, 0.965], ["O", 0.2798, 0.2255, 0.6636], ["Y", 0.7713, 0.7974, 0.9404], ["O", 0.3155, 0.0436, 0.7173], ["Y", 0.2307, 0.2419, 0.8316], ["Y", 0.0822, 0.2147, 0.7625], ["O", 0.5634, 0.5989, 0.9065], ["O", 0.2123, 0.8701, 0.9078], ["O", 0.1697, 0.3405, 0.9652]]}, "structure_after_r2scan": {"lattice_angstrom": [[9.228, 5.328, 0.0], [-9.228, 5.328, 0.0], [0.0, 0.0, 47.523]], "sites_fractional": [["Si", 0.9942, 0.4935, 0.578], ["Si", 0.1685, 0.834, 0.5765], ["Si", 0.0007, 0.9993, 0.5763], ["Si", 0.1719, 0.3357, 0.577], ["Si", 0.3333, 0.6694, 0.5774], ["Si", 0.3307, 0.1629, 0.5758], ["Si", 0.5021, 0.5078, 0.5771], ["Si", 0.667, 0.8358, 0.5755], ["Si", 0.5056, 0.0079, 0.5769], ["Si", 0.6638, 0.3361, 0.5762], ["Si", 0.8348, 0.6684, 0.578], ["Si", 0.8405, 0.1682, 0.5776], ["C", 0.1635, 0.6639, 0.5646], ["C", 0.3355, 0.9998, 0.5632], ["C", 0.1663, 0.1662, 0.5633], ["C", 0.3353, 0.5046, 0.5638], ["C", 0.5, 0.8365, 0.5638], ["C", 0.4968, 0.3349, 0.5638], ["C", 0.6694, 0.6699, 0.5635], ["C", 0.835, 0.0012, 0.5635], ["C", 0.6729, 0.1719, 0.564], ["C", 0.8326, 0.5011, 0.5642], ["C", 0.0017, 0.8337, 0.5636], ["C", 0.0032, 0.3339, 0.5639], ["Si", 0.1656, 0.6655, 0.5242], ["Si", 0.3337, 0.9997, 0.5236], ["Si", 0.1663, 0.1664, 0.5237], ["Si", 0.3337, 0.501, 0.524], ["Si", 0.4996, 0.8336, 0.5239], ["Si", 0.4991, 0.3337, 0.5238], ["Si", 0.6672, 0.667, 0.5238], ["Si", 0.8338, 0.0005, 0.5237], ["Si", 0.6683, 0.1677, 0.524], ["Si", 0.8334, 0.5004, 0.5241], ["Si", 0.0001, 0.8331, 0.5239], ["Si", 0.0004, 0.3334, 0.5241], ["C", 0.1667, 0.5, 0.5105], ["C", 0.3333, 0.8333, 0.5105], ["C", 0.1667, 1.0, 0.5105], ["C", 0.3333, 0.3333, 0.5105], ["C", 0.5, 0.6667, 0.5105], ["C", 0.5, 0.1667, 0.5105], ["C", 0.6667, 0.5, 0.5105], ["C", 0.8333, 0.8333, 0.5105], ["C", 0.6667, 1.0, 0.5105], ["C", 0.8333, 0.3333, 0.5105], ["C", 0.0, 0.6667, 0.5105], ["C", 0.0, 0.1667, 0.5105], ["Si", 0.1667, 0.5, 0.4707], ["Si", 0.3333, 0.8333, 0.4707], ["Si", 0.1667, 1.0, 0.4707], ["Si", 0.3333, 0.3333, 0.4707], ["Si", 0.5, 0.6667, 0.4707], ["Si", 0.5, 0.1667, 0.4707], ["Si", 0.6667, 0.5, 0.4707], ["Si", 0.8333, 0.8333, 0.4707], ["Si", 0.6667, 1.0, 0.4707], ["Si", 0.8333, 0.3333, 0.4707], ["Si", 0.0, 0.6667, 0.4707], ["Si", 0.0, 0.1667, 0.4707], ["C", 0.1667, 0.6667, 0.4574], ["C", 0.3333, 0.0, 0.4574], ["C", 0.1667, 0.1667, 0.4574], ["C", 0.3333, 0.5, 0.4574], ["C", 0.5, 0.8333, 0.4574], ["C", 0.5, 0.3333, 0.4574], ["C", 0.6667, 0.6667, 0.4574], ["C", 0.8333, 0.0, 0.4574], ["C", 0.6667, 0.1667, 0.4574], ["C", 0.8333, 0.5, 0.4574], ["C", 0.0, 0.8333, 0.4574], ["C", 0.0, 0.3333, 0.4574], ["Si", 0.1667, 0.6667, 0.4177], ["Si", 0.3333, 0.0, 0.4177], ["Si", 0.1667, 0.1667, 0.4177], ["Si", 0.3333, 0.5, 0.4177], ["Si", 0.5, 0.8333, 0.4177], ["Si", 0.5, 0.3333, 0.4177], ["Si", 0.6667, 0.6667, 0.4177], ["Si", 0.8333, 0.0, 0.4177], ["Si", 0.6667, 0.1667, 0.4177], ["Si", 0.8333, 0.5, 0.4177], ["Si", 0.0, 0.8333, 0.4177], ["Si", 0.0, 0.3333, 0.4177], ["C", 1.0, 0.5, 0.4046], ["C", 0.1667, 0.8333, 0.4046], ["C", 0.0, 0.0, 0.4046], ["C", 0.1667, 0.3333, 0.4046], ["C", 0.3333, 0.6667, 0.4046], ["C", 0.3333, 0.1667, 0.4046], ["C", 0.5, 0.5, 0.4046], ["C", 0.6667, 0.8333, 0.4046], ["C", 0.5, 1.0, 0.4046], ["C", 0.6667, 0.3333, 0.4046], ["C", 0.8333, 0.6667, 0.4046], ["C", 0.8333, 0.1667, 0.4046], ["Si", 1.0, 0.5, 0.3647], ["Si", 0.1667, 0.8333, 0.3647], ["Si", 0.0, 0.0, 0.3647], ["Si", 0.1667, 0.3333, 0.3647], ["Si", 0.3333, 0.6667, 0.3647], ["Si", 0.3333, 0.1667, 0.3647], ["Si", 0.5, 0.5, 0.3647], ["Si", 0.6667, 0.8333, 0.3647], ["Si", 0.5, 1.0, 0.3647], ["Si", 0.6667, 0.3333, 0.3647], ["Si", 0.8333, 0.6667, 0.3647], ["Si", 0.8333, 0.1667, 0.3647], ["C", 0.1667, 0.6667, 0.3514], ["C", 0.3333, 0.0, 0.3514], ["C", 0.1667, 0.1667, 0.3514], ["C", 0.3333, 0.5, 0.3514], ["C", 0.5, 0.8333, 0.3514], ["C", 0.5, 0.3333, 0.3514], ["C", 0.6667, 0.6667, 0.3514], ["C", 0.8333, 0.0, 0.3514], ["C", 0.6667, 0.1667, 0.3514], ["C", 0.8333, 0.5, 0.3514], ["C", 0.0, 0.8333, 0.3514], ["C", 0.0, 0.3333, 0.3514], ["H", 0.1667, 0.6667, 0.3289], ["H", 0.3333, 0.0, 0.3289], ["H", 0.1667, 0.1667, 0.3289], ["H", 0.3333, 0.5, 0.3289], ["H", 0.5, 0.8333, 0.3289], ["H", 0.5, 0.3333, 0.3289], ["H", 0.6667, 0.6667, 0.3289], ["H", 0.8333, 0.0, 0.3289], ["H", 0.6667, 0.1667, 0.3289], ["H", 0.8333, 0.5, 0.3289], ["H", 0.0, 0.8333, 0.3289], ["H", 0.0, 0.3333, 0.3289], ["Si", 0.9979, 0.4973, 0.9995], ["Si", 0.1647, 0.8325, 0.9999], ["Si", 0.9933, 0.9936, 0.9996], ["Si", 0.167, 0.331, 1.0], ["Si", 0.3323, 0.6603, 0.0007], ["Si", 0.3272, 0.1625, 0.9974], ["Si", 0.5073, 0.5025, 0.9993], ["Si", 0.6636, 0.8419, 0.0008], ["Si", 0.491, 0.9945, 0.0007], ["Si", 0.6628, 0.3229, 0.9988], ["Si", 0.8338, 0.6649, 0.0003], ["Si", 0.8382, 0.1683, 0.0008], ["C", 0.1652, 0.6643, 0.0123], ["C", 0.3294, 0.9997, 0.0133], ["C", 0.1622, 0.1626, 0.0122], ["C", 0.3359, 0.496, 0.0131], ["C", 0.4944, 0.8303, 0.0139], ["C", 0.4988, 0.3301, 0.0113], ["C", 0.6693, 0.6722, 0.0125], ["C", 0.8332, 0.001, 0.0139], ["C", 0.6649, 0.1605, 0.0128], ["C", 0.8295, 0.4951, 0.0123], ["C", 0.9984, 0.8303, 0.0133], ["C", 0.0024, 0.335, 0.0134], ["Si", 0.1662, 0.6662, 0.0526], ["Si", 0.3324, 0.0002, 0.0528], ["Si", 0.1658, 0.1657, 0.0524], ["Si", 0.3339, 0.4989, 0.0529], ["Si", 0.4989, 0.8327, 0.0533], ["Si", 0.4993, 0.3322, 0.0521], ["Si", 0.6673, 0.6681, 0.0527], ["Si", 0.8336, 0.0003, 0.0532], ["Si", 0.6661, 0.1654, 0.0528], ["Si", 0.8325, 0.4989, 0.0526], ["Si", 0.9998, 0.8329, 0.0529], ["Si", 0.0007, 0.3337, 0.053], ["C", 0.1667, 0.5, 0.0661], ["C", 0.3333, 0.8333, 0.0661], ["C", 0.1667, 1.0, 0.0661], ["C", 0.3333, 0.3333, 0.0661], ["C", 0.5, 0.6667, 0.0661], ["C", 0.5, 0.1667, 0.0661], ["C", 0.6667, 0.5, 0.0661], ["C", 0.8333, 0.8333, 0.0661], ["C", 0.6667, 1.0, 0.0661], ["C", 0.8333, 0.3333, 0.0661], ["C", 0.0, 0.6667, 0.0661], ["C", 0.0, 0.1667, 0.0661], ["Si", 0.1667, 0.5, 0.106], ["Si", 0.3333, 0.8333, 0.106], ["Si", 0.1667, 1.0, 0.106], ["Si", 0.3333, 0.3333, 0.106], ["Si", 0.5, 0.6667, 0.106], ["Si", 0.5, 0.1667, 0.106], ["Si", 0.6667, 0.5, 0.106], ["Si", 0.8333, 0.8333, 0.106], ["Si", 0.6667, 1.0, 0.106], ["Si", 0.8333, 0.3333, 0.106], ["Si", 0.0, 0.6667, 0.106], ["Si", 0.0, 0.1667, 0.106], ["C", 0.1667, 0.6667, 0.1192], ["C", 0.3333, 0.0, 0.1192], ["C", 0.1667, 0.1667, 0.1192], ["C", 0.3333, 0.5, 0.1192], ["C", 0.5, 0.8333, 0.1192], ["C", 0.5, 0.3333, 0.1192], ["C", 0.6667, 0.6667, 0.1192], ["C", 0.8333, 0.0, 0.1192], ["C", 0.6667, 0.1667, 0.1192], ["C", 0.8333, 0.5, 0.1192], ["C", 0.0, 0.8333, 0.1192], ["C", 0.0, 0.3333, 0.1192], ["Si", 0.1667, 0.6667, 0.159], ["Si", 0.3333, 0.0, 0.159], ["Si", 0.1667, 0.1667, 0.159], ["Si", 0.3333, 0.5, 0.159], ["Si", 0.5, 0.8333, 0.159], ["Si", 0.5, 0.3333, 0.159], ["Si", 0.6667, 0.6667, 0.159], ["Si", 0.8333, 0.0, 0.159], ["Si", 0.6667, 0.1667, 0.159], ["Si", 0.8333, 0.5, 0.159], ["Si", 0.0, 0.8333, 0.159], ["Si", 0.0, 0.3333, 0.159], ["C", 1.0, 0.5, 0.1721], ["C", 0.1667, 0.8333, 0.1721], ["C", 0.0, 0.0, 0.1721], ["C", 0.1667, 0.3333, 0.1721], ["C", 0.3333, 0.6667, 0.1721], ["C", 0.3333, 0.1667, 0.1721], ["C", 0.5, 0.5, 0.1721], ["C", 0.6667, 0.8333, 0.1721], ["C", 0.5, 1.0, 0.1721], ["C", 0.6667, 0.3333, 0.1721], ["C", 0.8333, 0.6667, 0.1721], ["C", 0.8333, 0.1667, 0.1721], ["Si", 1.0, 0.5, 0.2119], ["Si", 0.1667, 0.8333, 0.2119], ["Si", 0.0, 0.0, 0.2119], ["Si", 0.1667, 0.3333, 0.2119], ["Si", 0.3333, 0.6667, 0.2119], ["Si", 0.3333, 0.1667, 0.2119], ["Si", 0.5, 0.5, 0.2119], ["Si", 0.6667, 0.8333, 0.2119], ["Si", 0.5, 1.0, 0.2119], ["Si", 0.6667, 0.3333, 0.2119], ["Si", 0.8333, 0.6667, 0.2119], ["Si", 0.8333, 0.1667, 0.2119], ["C", 0.1667, 0.6667, 0.2252], ["C", 0.3333, 0.0, 0.2252], ["C", 0.1667, 0.1667, 0.2252], ["C", 0.3333, 0.5, 0.2252], ["C", 0.5, 0.8333, 0.2252], ["C", 0.5, 0.3333, 0.2252], ["C", 0.6667, 0.6667, 0.2252], ["C", 0.8333, 0.0, 0.2252], ["C", 0.6667, 0.1667, 0.2252], ["C", 0.8333, 0.5, 0.2252], ["C", 0.0, 0.8333, 0.2252], ["C", 0.0, 0.3333, 0.2252], ["H", 0.1667, 0.6667, 0.2477], ["H", 0.3333, 0.0, 0.2477], ["H", 0.1667, 0.1667, 0.2477], ["H", 0.3333, 0.5, 0.2477], ["H", 0.5, 0.8333, 0.2477], ["H", 0.5, 0.3333, 0.2477], ["H", 0.6667, 0.6667, 0.2477], ["H", 0.8333, 0.0, 0.2477], ["H", 0.6667, 0.1667, 0.2477], ["H", 0.8333, 0.5, 0.2477], ["H", 0.0, 0.8333, 0.2477], ["H", 0.0, 0.3333, 0.2477], ["Y", 0.8032, 0.8379, 0.7675], ["Y", 0.0406, 0.4164, 0.71], ["O", 0.0672, 0.6581, 0.7925], ["O", 0.1728, 0.8355, 0.6113], ["O", 0.8412, 0.1821, 0.9076], ["Y", 0.0644, 0.8522, 0.8156], ["O", 0.9154, 0.8804, 0.9102], ["O", 0.1634, 0.8351, 0.9653], ["O", 0.7253, 0.9691, 0.7916], ["Y", 0.4669, 0.3376, 0.6344], ["O", 0.0378, 0.0253, 0.8425], ["O", 0.2712, 0.6027, 0.9083], ["O", 0.0686, 0.7799, 0.6663], ["Y", 0.881, 0.5221, 0.7639], ["Y", 0.727, 0.5104, 0.7021], ["O", 0.8373, 0.6778, 0.6123], ["O", 0.2963, 0.0944, 0.8135], ["O", 0.6419, 0.7823, 0.8487], ["O", 0.0663, 0.9747, 0.7728], ["O", 0.4807, 0.4788, 0.7102], ["O", 0.6592, 0.4253, 0.7921], ["O", 0.3232, 0.149, 0.6105], ["O", 0.6485, 0.3362, 0.6107], ["Y", 0.3892, 0.626, 0.6913], ["O", 0.4722, 0.3753, 0.8434], ["O", 0.8552, 0.1792, 0.9661], ["O", 0.9871, 0.487, 0.9645], ["O", 0.9799, 0.4772, 0.613], ["Y", 0.5365, 0.1339, 0.6992], ["Y", 0.8759, 0.8587, 0.8669], ["Y", 0.3013, 0.0487, 0.7656], ["Y", 0.664, 0.0688, 0.94], ["O", 0.4747, 0.9824, 0.9662], ["Y", 0.1387, 0.9876, 0.9362], ["O", 0.6171, 0.3346, 0.6703], ["Y", 0.5692, 0.9237, 0.8221], ["O", 0.6302, 0.788, 0.6716], ["O", 0.5078, 0.5188, 0.6115], ["Er", 0.8045, 0.8195, 0.6378], ["O", 0.3257, 0.253, 0.7567], ["Er", 0.1536, 0.5396, 0.816], ["O", 0.164, 0.3399, 0.8047], ["Er", 0.1798, 0.7817, 0.7033], ["O", 0.5086, 0.0597, 0.7862], ["O", 0.3325, 0.6841, 0.6122], ["Y", 0.7185, 0.1175, 0.7605], ["O", 0.9708, 0.9685, 0.9654], ["Y", 0.3568, 0.4851, 0.9384], ["O", 0.3301, 0.784, 0.6711], ["Y", 0.6296, 0.5979, 0.8197], ["Y", 0.5371, 0.2253, 0.8176], ["O", 0.894, 0.2577, 0.6772], ["O", 0.9247, 0.3356, 0.7586], ["O", 0.1855, 0.4707, 0.6703], ["O", 0.8637, 0.0347, 0.7407], ["Y", 0.3175, 0.7999, 0.9383], ["Y", 0.2983, 0.2508, 0.7075], ["Y", 0.0122, 0.3375, 0.9355], ["Y", 0.467, 0.7201, 0.8824], ["O", 0.5232, 0.0278, 0.6112], ["O", 0.1324, 0.2819, 0.7224], ["Er", 0.5373, 0.4631, 0.7561], ["Y", 0.5099, 0.8633, 0.6381], ["O", 0.983, 0.7381, 0.8563], ["O", 0.555, 0.6353, 0.7825], ["O", 0.1845, 0.3351, 0.6109], ["O", 0.8404, 0.7547, 0.8069], ["O", 0.3282, 0.7139, 0.8424], ["O", 0.3078, 0.1504, 0.9634], ["Y", 0.1434, 0.6512, 0.6376], ["O", 0.2899, 0.3078, 0.9048], ["O", 0.8561, 0.1712, 0.6127], ["O", 0.6676, 0.3032, 0.9642], ["O", 0.6682, 0.3475, 0.9], ["O", 0.6139, 0.0224, 0.7228], ["O", 0.9585, 0.4815, 0.9072], ["Y", 0.7799, 0.0165, 0.6928], ["O", 0.2419, 0.6308, 0.7208], ["Y", 0.0609, 0.2461, 0.6467], ["O", 0.5287, 0.8882, 0.9115], ["Y", 0.4994, 0.3878, 0.8894], ["O", 0.6355, 0.3289, 0.7308], ["O", 0.6616, 0.8717, 0.9664], ["Y", 0.8049, 0.4792, 0.9387], ["O", 0.7598, 0.6331, 0.7436], ["O", 0.5314, 0.5227, 0.9648], ["O", 0.645, 0.1372, 0.8426], ["O", 0.6211, 0.0571, 0.666], ["Y", 0.1528, 0.9878, 0.6404], ["Y", 0.8166, 0.3027, 0.875], ["O", 0.9471, 0.0098, 0.6651], ["Y", 0.7428, 0.2475, 0.6386], ["O", 0.667, 0.8437, 0.6103], ["Y", 0.1091, 0.6579, 0.8804], ["O", 0.9969, 0.9919, 0.6115], ["O", 0.012, 0.4577, 0.8494], ["O", 0.9522, 0.5701, 0.7168], ["O", 0.334, 0.6477, 0.9663], ["O", 0.8328, 0.6594, 0.9649], ["O", 0.2655, 0.2081, 0.6632], ["Y", 0.7495, 0.7743, 0.9412], ["O", 0.3047, 0.0228, 0.7173], ["Y", 0.2204, 0.2271, 0.8351], ["Y", 0.0739, 0.2005, 0.764], ["O", 0.5687, 0.6065, 0.9061], ["O", 0.1975, 0.8508, 0.9076], ["O", 0.1709, 0.3384, 0.9649]]}, "definitions": "The barrier for holes is the channel's valence edge less the insulator's, and that for electrons is the insulator's conduction edge less the channel's. By our own rule, the glass's valence edge passes over one filled level for every 20 anions, which in oxides usually puts it 0.2 to 0.7 eV under the highest, and with nitrogen can put it further. Its conduction edge passes over up to as many empty levels that are spread over fewer than ten atoms.", "run_times": ["r²SCAN and HSE06 on the channel's crystal in our DFT code (8 atoms): 8 s on 16 vCPUs (Intel Xeon).", "melt, quench and vibrations of the glass with PET-MAD, 6 runs (100 atoms): 1,072 to 1,211 s each on 4 vCPUs (Intel Xeon).", "r²SCAN relaxation of the glass in our DFT code, 6 runs (100 atoms): 222 to 445 s each on 16 vCPUs (AMD EPYC, Intel Xeon).", "levels of the glass in our DFT code, once with HSE06 and twice with dielectric-dependent PBE0, 6 runs (100 atoms): 214 to 324 s each on 16 vCPUs (AMD EPYC).", "melt and quench of the insulator on the channel with PET-MAD, 10 runs (275 atoms): 852 to 2,474 s each on 16 vCPUs (AMD EPYC, Intel Xeon).", "r²SCAN relaxation of the stack in our DFT code, 10 runs (371 atoms): 258 to 572 s each on 16 vCPUs (AMD EPYC, Intel Xeon)."]}